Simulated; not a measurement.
{"formula": "SrRhGa3", "space_group": "I4mm", "property": "relaxed structure and formation energy", "method": {"name": "r²SCAN", "program": "dft", "known_error": "On alloys and other crystals with few anions or none in our tests, it missed measured formation enthalpies by 0.05 eV per atom and volumes by 1.5% on average. Its competing phases and elements may have used any of our builds. Put on one zero, their energies agreed within 0.13 meV per atom in nine of ten, but about one magnetic run in fifty ended in another state."}, "notes": ["A learned potential took the relaxation's first steps, and DFT finished it. No distortion of lower symmetry was looked for, except any that an order of spins or orbitals brings, so the crystal may be unstable against one.", "The hull is built from a list of measured and predicted phases of these elements, in the same method. Most of those were relaxed by a learned potential and then loosely by DFT, which in a few left the potential's cell as it was.", "In our tests the cohesive energies of 22 transition metals missed by 0.4 eV per atom on average, and a compound carries its elements' errors in proportion.", "The states at the Fermi level are averaged over about 0.1 eV.", "A label such as Ga1 counts that element's sites, in the structure's order.", "The formation energy is relative to fcc Sr (ferromagnetic in r²SCAN, unlike the real metal; the moments lower that metal by about 8 meV per Sr atom), fcc Rh and α-Ga.", "Our list of phases has no other structure of this formula, so none was compared."], "structure": {"cell": {"a": 4.366, "c": 10.585}, "sites": [["Sr", "2a", 0, 0, 0], ["Rh", "2a", 0, 0, 0.3679], ["Ga", "2a", 0, 0, 0.6007], ["Ga", "4b", 0, 0.5, 0.2541]], "relaxed_in": "r²SCAN", "before_relaxation": {"source": "a calculated one from the Open Quantum Materials Database", "space_group": "I4mm", "cell": {"a": 4.403, "c": 10.693}, "sites": [["Sr", "2a", 0, 0, 0], ["Rh", "2a", 0, 0, 0.3682], ["Ga", "2a", 0, 0, 0.5995], ["Ga", "4b", 0, 0.5, 0.2543]]}}, "values": {"formation_energy_eV_per_atom": -0.592, "energy_above_hull_meV_per_atom": 63, "cohesive_energy_eV_per_atom": 3.74, "band_gap_eV": 0.0, "states_at_fermi_level_per_eV_per_atom": 0.53, "unenhanced_sommerfeld_coefficient_mJ_per_K2_per_mol_of_atoms": 1.25, "density_g_per_cm3": 6.58, "volume_Å3_per_atom": 20.17, "magnetic_order": "none", "dimensions_of_bonding": 3, "is_polar": true, "nearest_neighbours_Å": {"Rh–Ga": 2.46, "Sr–Ga": 3.27}, "neighbours": {"Sr": "12 Ga (4 at 3.27, 4 at 3.40 and 4 at 3.46 Å) and 4 Rh at 3.39 Å", "Rh": "5 Ga (1 at 2.46 and 4 at 2.49 Å) and 4 Sr at 3.39 Å", "Ga1": "1 Rh at 2.46 Å, 4 Ga at 2.72 Å and 4 Sr at 3.27 Å", "Ga2": "2 Rh at 2.49 Å, 6 Ga (2 at 2.72 and 4 at 3.09 Å) and 4 Sr (2 at 3.40 and 2 at 3.46 Å) [distorted cuboctahedron]"}, "lowest_mixture_of_other_formulas": [{"formula": "SrGa2", "space_group": "P6/mmm", "share_of_atoms": 0.429, "formation_energy_eV_per_atom": -0.602, "structure_is_from": "the Materials Project"}, {"formula": "SrRh2Ga3", "space_group": "Cmcm", "share_of_atoms": 0.343, "formation_energy_eV_per_atom": -0.736, "structure_is_from": "OQMD"}, {"formula": "Rh3Ga5", "space_group": "P-1", "share_of_atoms": 0.229, "formation_energy_eV_per_atom": -0.633, "structure_is_from": "the Materials Project"}], "energy_above_that_mixture_meV_per_atom": 63}, "notes_on_the_results": {"notes": ["No lower state came from starting with parallel or opposed spins."]}, "run_times": {"relaxation_and_ground_state": ["The learned potential PET-MAD, first guess at the structure, which DFT may not use (5 atoms): 12 s on 4 vCPUs (AMD EPYC).", "r²SCAN single point, 10 runs: from 7 s (5 atoms, 400 k-points, light settings) to 23 s (10 atoms, 216 k-points, spin-polarised, light settings) on 4 vCPUs (AMD EPYC), summing to 1.9 min.", "r²SCAN single point (10 atoms, 256 k-points, spin-polarised, light settings): 12 s on 16 vCPUs (AMD EPYC).", "r²SCAN relaxation (5 atoms, 400 k-points, 6 steps): 17 s on 4 vCPUs (AMD EPYC).", "r²SCAN single point with band energies (5 atoms, 512 k-points, bands at 199 k-points): 21 s on 4 vCPUs (AMD EPYC).", "Together these used 14 vCPU-minutes."]}}